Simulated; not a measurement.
{"formula": "PdSeO4", "space_group": "C2/c", "property": "shifts of the vibrations at Γ with pressure", "method": {"name": "harmonic modes at Γ, from force constants by perturbation theory in r²SCAN, in cells with 2% less and more volume, with the shape and atoms relaxed", "program": "The DFT code, with our own scripts for the modes and their slopes", "known_error": "In our tests on 14 insulators without moments, half of 62 measured slopes, all under 10 cm⁻¹ per GPa, were met within 0.4, and nine in ten within 1.1."}, "notes": ["A Grüneisen parameter is −d ln ν/d ln V, and a slope is that times the frequency over the bulk modulus, both at zero pressure and 0 K.", "In our tests, two codes' Grüneisen parameters differed by up to 0.15 for lines above 170 cm⁻¹, and mostly by up to 0.4 for those from 90 to 150, and none under 90 was compared. For a line near 90 cm⁻¹ that pressure softens fast, they were −5.9 and −4.4.", "Polar modes are taken at their transverse frequencies.", "The cell's angles change too, so the axes' changes needn't add up to the volume's.", "The remaining notes are on the crystal's structure and ground state.", "In our tests on compounds of Rh, Ir, Pd, Pt or Au with oxygen or a halogen, the gap in r²SCAN was typically 30 to 50% narrower than HSE06's, which may itself be too wide."], "caution": "The crystal's structure or ground state is in some doubt; see the notes after the results.", "values": {"highest_mode_slope_cm-1_per_GPa": 2.8, "highest_mode_gruneisen_parameter": 0.05, "least_gruneisen_parameter_of_modes_from_50_cm-1": -1.3, "modes": [{"frequency_cm-1": 98, "symmetry": "Bg", "allowed_in": "Raman", "gruneisen_parameter": 1.3, "slope_cm-1_per_GPa": 9.7, "kinetic_energy_and_motion": "O 71%, Se 29%; shifts SeO₄ groups"}, {"frequency_cm-1": 99, "symmetry": "Bu", "allowed_in": "infrared", "gruneisen_parameter": -0.2, "slope_cm-1_per_GPa": -1.3, "kinetic_energy_and_motion": "Pd 73%, O 22%"}, {"frequency_cm-1": 108, "symmetry": "Ag", "allowed_in": "Raman", "gruneisen_parameter": -1.3, "slope_cm-1_per_GPa": -10.0, "kinetic_energy_and_motion": "Se 53%, O 47%; shifts SeO₄ groups"}, {"frequency_cm-1": 115, "symmetry": "Au", "allowed_in": "infrared", "gruneisen_parameter": 0.7, "slope_cm-1_per_GPa": 5.7, "kinetic_energy_and_motion": "Pd 72%, O 19%"}, {"frequency_cm-1": 154, "symmetry": "Au", "allowed_in": "infrared", "gruneisen_parameter": 0.4, "slope_cm-1_per_GPa": 5.0, "kinetic_energy_and_motion": "Pd 79%, O 20%"}, {"frequency_cm-1": 159, "symmetry": "Bg", "allowed_in": "Raman", "gruneisen_parameter": 0.5, "slope_cm-1_per_GPa": 5.8, "kinetic_energy_and_motion": "O 78%, Se 22%; turns SeO₄ groups"}, {"frequency_cm-1": 181, "symmetry": "Bu", "allowed_in": "infrared", "gruneisen_parameter": 0.57, "slope_cm-1_per_GPa": 7.6, "kinetic_energy_and_motion": "O 84%; turns SeO₄ groups"}, {"frequency_cm-1": 194, "symmetry": "Bg", "allowed_in": "Raman", "gruneisen_parameter": 0.31, "slope_cm-1_per_GPa": 4.4, "kinetic_energy_and_motion": "Se 64%, O 36%; shifts SeO₄ groups"}, {"frequency_cm-1": 204, "symmetry": "Bu", "allowed_in": "infrared", "gruneisen_parameter": 0.12, "slope_cm-1_per_GPa": 1.8, "kinetic_energy_and_motion": "O 81%, Pd 16%; turns SeO₄ groups"}, {"frequency_cm-1": 238, "symmetry": "Au", "allowed_in": "infrared", "gruneisen_parameter": -0.56, "slope_cm-1_per_GPa": -9.8, "kinetic_energy_and_motion": "Pd 58%, O 36%"}, {"frequency_cm-1": 254, "symmetry": "Bg", "allowed_in": "Raman", "gruneisen_parameter": 0.18, "slope_cm-1_per_GPa": 3.4, "kinetic_energy_and_motion": "O 77%, Se 23%; turns SeO₄ groups"}, {"frequency_cm-1": 255, "symmetry": "Ag", "allowed_in": "Raman", "gruneisen_parameter": 0.03, "slope_cm-1_per_GPa": 0.7, "kinetic_energy_and_motion": "O 93%; bends SeO₄ groups"}, {"frequency_cm-1": 272, "symmetry": "Bu", "allowed_in": "infrared", "gruneisen_parameter": 0.31, "slope_cm-1_per_GPa": 6.2, "kinetic_energy_and_motion": "Pd 47%, Se 39%"}, {"frequency_cm-1": 279, "symmetry": "Au", "allowed_in": "infrared", "gruneisen_parameter": -0.24, "slope_cm-1_per_GPa": -4.9, "kinetic_energy_and_motion": "O 92%; bends SeO₄ groups"}, {"frequency_cm-1": 302, "symmetry": "Bu", "allowed_in": "infrared", "gruneisen_parameter": 0.08, "slope_cm-1_per_GPa": 1.9, "kinetic_energy_and_motion": "Pd 44%, Se 36%, O 20%"}, {"frequency_cm-1": 305, "symmetry": "Au", "allowed_in": "infrared", "gruneisen_parameter": 0.18, "slope_cm-1_per_GPa": 4.0, "kinetic_energy_and_motion": "O 67%, Se 28%; bends SeO₄ groups"}, {"frequency_cm-1": 318, "symmetry": "Ag", "allowed_in": "Raman", "gruneisen_parameter": 0.1, "slope_cm-1_per_GPa": 2.4, "kinetic_energy_and_motion": "O 84%, Se 16%; bends SeO₄ groups"}, {"frequency_cm-1": 408, "symmetry": "Ag", "allowed_in": "Raman", "gruneisen_parameter": -0.08, "slope_cm-1_per_GPa": -2.4, "kinetic_energy_and_motion": "O 97%; turns SeO₄ groups"}, {"frequency_cm-1": 474, "symmetry": "Au", "allowed_in": "infrared", "gruneisen_parameter": -0.03, "slope_cm-1_per_GPa": -1.2, "kinetic_energy_and_motion": "O 73%, Pd 25%; stretches Pd–O"}, {"frequency_cm-1": 487, "symmetry": "Bg", "allowed_in": "Raman", "gruneisen_parameter": -0.03, "slope_cm-1_per_GPa": -1.1, "kinetic_energy_and_motion": "O 91%; bends SeO₄ groups"}, {"frequency_cm-1": 495, "symmetry": "Ag", "allowed_in": "Raman", "gruneisen_parameter": 0.11, "slope_cm-1_per_GPa": 3.9, "kinetic_energy_and_motion": "O 97%; bends SeO₄ groups"}, {"frequency_cm-1": 497, "symmetry": "Bu", "allowed_in": "infrared", "gruneisen_parameter": 0.15, "slope_cm-1_per_GPa": 5.3, "kinetic_energy_and_motion": "O 84%; bends SeO₄ groups"}, {"frequency_cm-1": 514, "symmetry": "Bg", "allowed_in": "Raman", "gruneisen_parameter": 0.08, "slope_cm-1_per_GPa": 2.9, "kinetic_energy_and_motion": "O 88%; bends SeO₄ groups"}, {"frequency_cm-1": 535, "symmetry": "Au", "allowed_in": "infrared", "gruneisen_parameter": 0.08, "slope_cm-1_per_GPa": 3.1, "kinetic_energy_and_motion": "O 89%; bends SeO₄ groups"}, {"frequency_cm-1": 555, "symmetry": "Bu", "allowed_in": "infrared", "gruneisen_parameter": -0.14, "slope_cm-1_per_GPa": -5.6, "kinetic_energy_and_motion": "O 80%; bends SeO₄ groups"}, {"frequency_cm-1": 759, "symmetry": "Au", "allowed_in": "infrared", "gruneisen_parameter": 0.02, "slope_cm-1_per_GPa": 0.9, "kinetic_energy_and_motion": "O 91%; stretches Se–O"}, {"frequency_cm-1": 764, "symmetry": "Bu", "allowed_in": "infrared", "gruneisen_parameter": 0.07, "slope_cm-1_per_GPa": 3.8, "kinetic_energy_and_motion": "O 81%, Se 19%; stretches Se–O antisymmetrically"}, {"frequency_cm-1": 768, "symmetry": "Ag", "allowed_in": "Raman", "gruneisen_parameter": -0.02, "slope_cm-1_per_GPa": -1.1, "kinetic_energy_and_motion": "O 92%; stretches Se–O"}, {"frequency_cm-1": 775, "symmetry": "Au", "allowed_in": "infrared", "gruneisen_parameter": 0.18, "slope_cm-1_per_GPa": 10.1, "kinetic_energy_and_motion": "O 88%; stretches Se–O"}, {"frequency_cm-1": 791, "symmetry": "Bu", "allowed_in": "infrared", "gruneisen_parameter": 0.12, "slope_cm-1_per_GPa": 6.8, "kinetic_energy_and_motion": "O 82%, Se 18%; stretches Se–O antisymmetrically"}, {"frequency_cm-1": 796, "symmetry": "Ag", "allowed_in": "Raman", "gruneisen_parameter": 0.17, "slope_cm-1_per_GPa": 10.2, "kinetic_energy_and_motion": "O 90%; stretches Se–O"}, {"frequency_cm-1": 802, "symmetry": "Bg", "allowed_in": "Raman", "gruneisen_parameter": 0.1, "slope_cm-1_per_GPa": 5.7, "kinetic_energy_and_motion": "O 78%, Se 22%; stretches Se–O antisymmetrically"}, {"frequency_cm-1": 852, "symmetry": "Bg", "allowed_in": "Raman", "gruneisen_parameter": 0.05, "slope_cm-1_per_GPa": 2.8, "kinetic_energy_and_motion": "O 81%, Se 19%; stretches Se–O antisymmetrically"}], "bulk_modulus_GPa": 14, "percent_change_of_axes_for_1_percent_of_volume": {"a": -0.4, "b": 1.7, "c": -0.23}}, "structure": {"cell": {"a": 7.961, "b": 5.883, "c": 7.925, "beta": 96.81}, "sites": [["Pd", "4c", 0.25, 0.25, 0], ["Se", "4e", 0, 0.0712, 0.25], ["O", "8f", 0.0186, 0.2311, 0.0799], ["O", "8f", 0.1766, 0.0809, 0.7827]], "relaxed_in": "r²SCAN", "starting_structure": "a calculated one from the Materials Project"}, "ground_state": {"method": "r²SCAN", "program": "dft", "energy_above_hull_meV_per_atom": 77, "magnetic_order": "none"}, "notes_on_the_results": {"notes": ["A separate calculation of its harmonic spectrum, by frozen waves, found no imaginary mode at its own wavevectors.", "The remaining notes are on the crystal's structure and ground state.", "Learned potentials relaxed some other structures of this formula and put them higher, and DFT didn't calculate them, so one may still be lower."]}, "run_times": {"this_property": ["r²SCAN relaxation in a fixed cell, 7 runs (12 atoms, 240 k-points): from 12 s (1 step) to 21 s (4 steps) on 16 vCPUs (AMD EPYC), summing to 1.9 min.", "r²SCAN DFPT Γ-point phonons with their ground state, 3 runs (12 atoms, 96 k-points): 18 to 28 s each on 16 vCPUs (AMD EPYC), summing to 73 s.", "Together these used 50 vCPU-minutes."]}}